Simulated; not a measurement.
{"formula": "Cu2GaS3", "space_group": "Cc", "property": "orbital make-up of the electronic states", "method": {"name": "r²SCAN, with Löwdin's projections of the states", "program": "our DFT code", "known_error": "In our tests on 61 crystals, our DFT code and VASP agreed within 0.05 eV on a centre and 1 point on a share nine times in ten, but another choice of orbitals often changes a share by 10 to 60% of itself, and typically moves a centre by 0.1 eV, or by 0.3 for an early metal's d and 0.7 for a metal's p."}, "notes": ["Our DFT code projects the states on free atoms' orbitals, made orthogonal by Löwdin's method, and our own script averages over energy, so counts and shares are approximate.", "A shell's centre is the mean energy of the middle 80% of its filled states, over all its element's atoms, and its marks are the means around their 10% and 90% points. Its count includes its share of the bonds, so a formally empty shell has one too.", "Energies are from the Fermi level, and states are counted down to −12 eV, or −17 for Ga 4s, Ga 4p and S 3p. A shell may have gaps between its marks, so its centre is a mean and needn't be a level. Weight in a distant band can pull a mark far out, and the centre too.", "Densities of states are of both spins, and are converged to about 5%, except beside narrow peaks and in dips. Those at the Fermi level are averaged over about 0.1 eV, so beside a steep edge they take in its tail.", "The rest of the states lies in shells that aren't named, such as most elements' outer s, or in no orbital, as between the atoms. Most metals' empty p shells aren't projected on, so their neighbours' counts and shares take in part of that weight."], "structure": {"cell": {"a": 6.464, "b": 11.183, "c": 6.404, "beta": 109.46}, "sites": [["Cu", "4a", 0, 0.0832, 0], ["Cu", "4a", 0.0108, 0.2489, 0.5015], ["Ga", "4a", 0.0152, 0.4138, 0.0103], ["S", "4a", 0.3803, 0.0837, 0.127], ["S", "4a", 0.3818, 0.2517, 0.6279], ["S", "4a", 0.3872, 0.416, 0.1275]], "relaxed_in": "r²SCAN", "starting_structure": "a calculated one from the Alexandria database"}, "values": {"filled_shells": {"Cu 3d": {"electrons_per_atom": 9.6, "centre_eV": -2.24, "lower_mark_eV": -4.1, "upper_mark_eV": -0.8}, "Ga 4s": {"electrons_per_atom": 1.0, "centre_eV": -8.3, "lower_mark_eV": -14.4, "upper_mark_eV": -3.9}, "Ga 4p": {"electrons_per_atom": 1.7, "centre_eV": null, "lower_mark_eV": null, "upper_mark_eV": -1.9}, "S 3p": {"electrons_per_atom": 4.8, "centre_eV": -3.8, "lower_mark_eV": -6.1, "upper_mark_eV": -0.8}}, "states_at_the_fermi_level_per_eV_per_atom": 0.5, "mean_states_per_eV_per_atom_in_ranges_from_the_fermi_level": {"−1.5 to 0 eV": 0.88, "−0.3 to 0 eV": 0.55, "0 to 0.3 eV": 0.43, "0 to 1.5 eV": 0.11}, "shares_at_the_fermi_level_percent": {"S 3p": 51, "Cu 3d": 44, "Ga 4p": 1, "the rest": 4}, "states_at_the_fermi_level_per_eV_per_atom_of_its_element": {"Cu 3d": 0.65, "Ga 4s": 0.009, "Ga 4p": 0.04, "S 3p": 0.5}}, "ground_state": {"method": "r²SCAN", "program": "our DFT code", "energy_above_hull_meV_per_atom": 0, "magnetic_order": "none"}, "notes_on_the_results": {"notes": ["Part of Ga 4p lies far down, among the s bands, which pull its lower mark down to −13.8 eV, and can pull its centre too, which comes out at −6.97 eV, so neither is given as a value.", "Within 1.5 eV of the Fermi level the density of states, per eV and atom and averaged over about 0.1 eV, is highest (1.18) at −1.10 eV. It stays above half of that from −2.48 to −0.23 eV, which reaches beyond those 1.5 eV. Within 1.5 eV of the Fermi level it is lowest (0.000) at +1.40 eV."]}, "run_times": {"this_property": ["Our DFT code, r²SCAN single point with density of states (12 atoms, 294 k-points, 1,584-point k-mesh for the density of states): 2.1 min on 16 vCPUs (AMD EPYC)."]}}